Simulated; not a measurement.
{"formula": "Ba2ZnAs2", "space_group": "Ibam", "property": "effective masses", "method": {"name": "r²SCAN+rVV10 without spin–orbit coupling or phonons, as the bare bands' conductivity masses, averaged over each edge's carriers at 300 K", "program": "The DFT code and BoltzTraP2 26.3.1", "known_error": "In our tests against HSE06 with spin–orbit coupling, r²SCAN's mean masses were 8% off for the electrons of 12 semiconductors and 13% off for the holes of nine, which were mostly too light."}, "notes": ["A carrier's mass is the harmonic mean over directions.", "The distance to the next band is the least at one k-point, among the states within 0.1 eV of the edge.", "Coordinates of k are in the reciprocal axes of the conventional cell."], "caution": "The crystal's structure or ground state is in some doubt; see the notes after the results.", "structure": {"cell": {"a": 6.871, "b": 13.432, "c": 6.546}, "sites": [["Ba", "8j", 0.1961, 0.361, 0], ["Zn", "4a", 0, 0, 0.25], ["As", "8j", 0.2012, 0.1074, 0]], "relaxed_in": "r²SCAN+rVV10", "starting_structure": "a measured one from the Crystallography Open Database"}, "values": {"electron_mass_mₑ": 0.55, "electron_masses_by_direction_mₑ": {"along c": 0.32, "along b": 0.65, "along a": 1.2}, "electron_density_of_states_mass_mₑ": 0.6, "effective_density_of_conduction_states_at_300_K_per_cm3": 1.2e+19, "conduction_bottom_at": "zone-boundary point k = (0, 1, 0)", "distance_to_the_next_conduction_band_eV": 0.06, "hole_mass_mₑ": 0.56, "hole_masses_by_direction_mₑ": {"along c": 0.22, "along a": 1.7, "along b": 3.1}, "hole_density_of_states_mass_mₑ": 3.2, "effective_density_of_valence_states_at_300_K_per_cm3": 1.4e+20, "valence_top_at": "near k = (0.38, 0, 0)", "distance_to_the_next_valence_band_eV": 0.0}, "ground_state": {"method": "r²SCAN+rVV10", "program": "dft", "energy_above_hull_meV_per_atom": 0, "magnetic_order": "none"}, "notes_on_the_results": {"notes": ["The remaining notes are on the crystal's structure and ground state.", "Learned potentials relaxed some other structures of this formula and put them higher, and DFT didn't calculate them, so one may still be lower.", "At its size, the gap in r²SCAN+rVV10 is typically 20 to 40% too narrow, by our tests, and can be under half the real one."]}, "run_times": {"this_property": ["r²SCAN+rVV10 single point with band energies, 6 runs (10 atoms, 75 k-points): from 9 s (bands at 40 k-points) to 20 s (bands at 320 k-points) on 16 vCPUs (AMD EPYC), summing to 94 s.", "r²SCAN+rVV10 single point with band energies (10 atoms, 75 k-points, bands at 1 k-point): 15 s on 4 vCPUs (AMD EPYC).", "BoltzTraP2, band interpolation and Boltzmann transport (10 atoms, 5 bands, 724 irreducible k-points): 15 s on 4 vCPUs (Intel Xeon).", "Together these used 27 vCPU-minutes."]}}